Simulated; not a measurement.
{"formula": "MoS2", "space_group": "R3m", "property": "point defect", "of": {"defect": "W on Mo's site"}, "method": {"name": "HSE06 supercell at one k-point, with the atoms relaxed from where r²SCAN+rVV10 left them after a search in PBEsol, and corrected for its size, with r²SCAN+rVV10's changes of energy in a larger supercell of 96 atoms", "program": "VASP 6.6.1, with our DFT code for the band gap and the permittivities, and pydefect 0.10.1 for the correction", "known_error": "This sort of defect wasn't checked systematically, but donors' levels deeper than 0.1 eV were 0.3 eV from measured ones on average, and anion vacancies' 0.5 eV; those tests had no larger supercell and no relaxation in the hybrid."}, "notes": ["Charges from +2 to 0 were calculated, in a supercell of 48 atoms whose images lie 9.6 Å apart. There, at one mean-value k-point, away from Γ, VASP relaxed ten defect structures with PBEsol, and then, with r²SCAN+rVV10, the best at each charge that the defect held. A relaxation stops, often at its first step in the second functional, once it is predicted to gain under 4 meV more in the first or 8 meV in the second, and that gain is counted. One that runs out of steps may have up to 50 meV left. The size correction (after Kumagai and Oba) uses a static permittivity of 5.9 to 15.0 by axis.", "Only the nearest neighbours are listed, so longer bonds may be left out."], "caution": "Some of these results are doubtful; see the notes after them.", "values": {"host_band_gap_eV": 1.31, "stable_charges": [0], "further_charges_may_be_stable": true, "transition_levels": []}, "structure": {"cell": {"a": 3.175, "c": 18.582}, "sites": [["Mo", "3a", 0, 0, 0], ["S", "3a", 0, 0, 0.2497], ["S", "3a", 0, 0, 0.417]], "relaxed_in": "r²SCAN+rVV10", "starting_structure": "a measured one from the Crystallography Open Database"}, "ground_state": {"method": "r²SCAN+rVV10", "program": "our DFT code", "energy_above_hull_meV_per_atom": 0, "magnetic_order": "none"}, "notes_on_the_results": {"notes": ["VASP then relaxed the perfect cell and one of the defect's structures in HSE06, on the same lattice but without dispersion forces. The perfect cell's atoms moved by up to 0.02 Å, which gained 0.16 eV, and the defect's structures were given the same moves beforehand. The valence-band top is the perfect cell's highest level, moved by r²SCAN's step from its k-point to the true top. The gap of 1.31 eV is HSE06's by our DFT code on r²SCAN's structure, less the 0.11 eV by which relaxing narrowed it at the cell's k-point.", "With r²SCAN+rVV10, VASP also relaxed the states that are stable or nearly so in a larger supercell, of 96 atoms whose images lie 12.7 Å apart, and corrected them likewise. That changed their energies by 0.00 eV at 0. HSE06 wasn't run in that cell, and its energies at those charges are given the same changes.", "The defect is neutral at every Fermi level, with no level found in the gap. No positive state was found to be stable in the gap. No negative state was found to be stable in the gap.", "Counting from the valence-band top, the study from r²SCAN+rVV10's energies, in HSE06's gap of 1.42 eV on r²SCAN's structure, has no level in the gap.", "At a charge of 0, it has 6 S at 2.39 Å, where Mo had 6 S at 2.39 Å.", "The defect's own relaxation in HSE06 gained 0.00 eV at 0.", "Where W has a partly filled d or f shell, its levels are less sure, since its starting structures and spins are r²SCAN's, and a hybrid too can misplace such a shell. No run was made at a negative charge, since the search stops where PBEsol shows no level of the defect's own for more electrons, so such a state isn't ruled out.", "The remaining notes are on the crystal's structure and ground state.", "At its size, the gap in r²SCAN+rVV10 is typically 20 to 40% too narrow, by our tests, and can be under half the real one."]}, "run_times": {"this_property": ["Our DFT code, r²SCAN single point, 2 runs (3 atoms): 2 s (196 k-points) and 3 s (722 k-points) on 4 vCPUs (AMD EPYC).", "Our DFT code, r²SCAN single point with band energies, 3 runs (3 atoms): from 6 s (196 k-points, bands at 38 k-points) to 9 s (196 k-points, bands at 151 k-points) on 4 vCPUs (AMD EPYC), summing to 23 s.", "Our DFT code, HSE06 single point with band energies (3 atoms, 432 k-points, bands at 2 k-points): 18 s on 16 vCPUs (AMD EPYC).", "Our DFT code, r²SCAN DFPT Γ-point phonons, permittivity and Born charges with their ground state (3 atoms, 338 k-points, further k-points of its own for the field's response): 28 s on 4 vCPUs (AMD EPYC).", "pydefect, finite-size charge corrections, 3 runs: 2 s each on 4 vCPUs, summing to 6 s.", "Its runs, timed or not, include those on the perfect crystal, and the semilocal search for the defect's structures."]}}